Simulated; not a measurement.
{"formula": "CaAg2Ga5", "space_group": "Immm", "property": "Bader charges", "method": {"name": "r²SCAN, with Bader's analysis of the density", "program": "our DFT code", "known_error": "In our tests on over 100 crystals, our DFT code's and VASP's mean charges of an element differed by 0.01 e in the median, and by about 0.3 e at most, in perchlorates, where our DFT code's match a calculation with all the electrons."}, "notes": ["Sites are numbered by element in the order of the structure's list, and are given only where an element's atoms differ by 0.05 e or more.", "A Bader charge is not an oxidation state: in a salt it's usually smaller, and in an alloy it also counts how the atoms share the space.", "Our own script averages the atoms' charges, and gives any maximum of the density on a bond between two like atoms of a non-metal or metalloid to those atoms.", "Electrons between the atoms, as in an electride, count as an atom's unless the density has a maximum there."], "structure": {"cell": {"a": 4.002, "b": 7.271, "c": 10.656}, "sites": [["Ca", "2a", 0, 0, 0], ["Ag", "4j", 0.5, 0, 0.2408], ["Ga", "2d", 0.5, 0, 0.5], ["Ga", "8l", 0, 0.187, 0.3715]], "relaxed_in": "r²SCAN", "starting_structure": "a calculated one from the Alexandria database"}, "values": {"mean_charges_e": {"Ca": 1.42, "Ag": -0.53, "Ga": -0.07}, "charges_of_unlike_sites_e": {"Ga1": -0.16, "Ga2": -0.05}, "mean_basin_volumes_Å3": {"Ca": 15.0, "Ag": 22.4, "Ga": 19.0}}, "ground_state": {"method": "r²SCAN", "program": "our DFT code", "energy_above_hull_meV_per_atom": 90, "magnetic_order": "none"}, "run_times": {"this_property": ["Our DFT code, r²SCAN single point with Bader charges (8 atoms, 540 k-points): 33 s on 4 vCPUs (Intel Xeon)."]}}